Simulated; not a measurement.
{"material": "amorphous SiO₂/largely crystalline HfO₂ with an oxide layer of 75% Yb and 25% In", "family": "dipole layers between amorphous silica and largely crystalline hafnia", "design": {"dopant": "Yb", "codopant": "In", "share": 25}, "added_cations_1e14_per_cm2": {"In": 1.81, "Yb": 5.44}, "method": "Learned potentials made this structure. NEP89 quenched the two films, and PET-MAD relaxed them, and then, with every mass set to 25 u, melted the middle of the stack at 5000 K, held it at 3200 K for 4.5 ps, cooled it to 1400 K in 9 ps and then to 100 K, and relaxed it. r²SCAN in VASP at 420 eV (PAW, Γ point, dipole correction) then relaxed it for up to 12 steps, towards 0.12 eV/Å. Atoms tagged 0 stayed where the potentials put them, and those tagged 2 moved as one body. A threshold shift is the vacuum step of a blank, which is the same stack with a layer of HfO₂, less this stack's. The learned potential is poor for open 4f shells, so it melted Lu in place of Yb, and only the DFT relaxation tells the two apart. There Yb is trivalent, with its 4f electrons held in the core, so their levels are left out of the gap. Our DFT code has no PAW file of Eu, Gd or Yb with 4f in the core, so VASP calculated these cells. The undoped ones are our DFT code's.", "check_against_measurements": "This method missed its check: for six elements, differences between mean shifts were 0.32 V off, where 0.25 was allowed and predicting no change gives 0.44. That supports a large change's direction, and not its size. The other quantities are unchecked. No measured shift was compared for In. No measured shift was compared for Yb.", "limits": "There is no silicon channel, gate metal or fixed charge, and the layer was put at the interface by hand. The potentials have no explicit long-range electrostatics. PET-MAD's energies favour large dipoles more than r²SCAN's do, so it probably exaggerates differences between layers. The slab's free faces can set its gap. The melt's height is fixed by an assumed volume for each oxide, which the added thickness mostly repeats.", "note": "This is one small glass. Its step scatters from glass to glass by 0.6 to 1.2 V, depending on the layer, so only the mean of many is a prediction. A state's shares are of its weight inside VASP's PAW spheres, and another division would give other shares.", "zero_of_the_shifts": "The blank only adds HfO₂ to HfO₂, which should shift nothing, yet its vacuum step lies 0.26 ± 0.05 V from that of the stack with no layer, for an unknown cause. So the zero of these shifts is unsure by about that much, and those from the blank were mostly more negative than the measured ones. This layer's mean shift is negative from the blank and positive from the stack with no layer, so the calculation doesn't show which way it moves a threshold.", "threshold_shift_of_all_cells_V": {"mean": -0.165, "standard_error": 0.072, "cells": 125, "mean_from_the_stack_with_no_layer": 0.103}, "r2SCAN": {"vacuum_step_hafnia_less_silica_eV": -1.767, "slab_gap_eV": 3.136, "highest_filled_state_shares": {"Si": 0.01, "O": 0.94, "Hf": 0.03, "Yb": 0.02, "In": 0.0}, "lowest_empty_state_shares": {"Si": 0.0, "O": 0.15, "Hf": 0.85, "Yb": 0.0, "In": 0.01}, "threshold_shift_V": 0.607, "largest_force_left_eV_per_angstrom": 0.088, "dopants": {"In": {"effective_coordination_number": 4.2, "oxygen_bond_angstrom": 2.089, "share_of_its_oxygens_on_Si": 0.38, "share_of_its_oxygens_on_Hf": 0.62}, "Yb": {"effective_coordination_number": 5.62, "oxygen_bond_angstrom": 2.21, "share_of_its_oxygens_on_Si": 0.45, "share_of_its_oxygens_on_Hf": 0.66}}, "Si_O_Si_bridges": 41, "oxygens_on_one_Si": 14, "O_O_bonds": 0}, "structure_from_the_learned_potentials": {"cell_angstrom": [10.5, 10.5, 29.0], "elements": "Si Si O O Si O Si O Si Si O O O O O O Si O O Si O O Si O O O O O Si O O O O Si O O Si Si O O Si O Si Si O O Si Si O O O O O O Si O O O O O O O Si O O Si O Si Si O O Si O O O O O O Hf O Hf O O O Hf O O O O O O O Hf O O Hf O O O Hf O Hf Hf Hf Hf O Hf O Hf Hf O Hf O O O O O Hf O O Hf Hf O O Hf Hf O O O O O O O O O Hf Hf O O O Hf O Hf Hf Yb O In O O O Yb Yb O O O Yb O In Yb O O O O Yb", "tags": "01010000111000011101111001001111111001100001110001010110001110011110111022211112211121111122122211112122122121122121211221212111121112221121111211111111111111111111", "positions_angstrom": [[4.026, 0.804, 6.096], [8.729, 4.421, 10.234], [7.85, 9.579, 5.25], [5.595, 5.208, 9.57], [6.425, 9.243, 6.008], [7.815, 1.216, 8.464], [9.622, 6.257, 5.925], [5.628, 2.714, 8.743], [5.375, 10.188, 14.513], [1.123, 1.515, 11.228], [0.665, 5.059, 13.352], [0.784, 2.546, 5.405], [5.471, 4.987, 5.456], [0.204, 5.222, 5.225], [9.85, 6.064, 7.544], [1.728, 9.004, 13.567], [6.816, 1.892, 9.584], [1.838, 9.469, 9.018], [6.724, 6.075, 7.517], [6.654, 6.313, 9.127], [10.217, 4.343, 9.527], [3.856, 3.672, 10.429], [10.091, 3.964, 12.822], [9.876, 7.841, 5.578], [8.093, 5.905, 5.416], [4.545, 8.324, 12.515], [2.8, 4.302, 5.344], [1.184, 4.244, 7.418], [3.694, 7.103, 11.9], [6.364, 0.675, 10.527], [1.234, 6.608, 9.073], [1.993, 1.542, 9.77], [8.08, 5.792, 9.72], [4.723, 3.992, 9.062], [6.254, 7.706, 9.768], [3.598, 0.368, 7.629], [8.024, 10.09, 8.373], [1.545, 8.069, 9.792], [9.048, 4.654, 11.808], [4.524, 2.376, 5.94], [1.084, 0.961, 5.708], [5.212, 10.276, 5.624], [9.383, 9.387, 5.82], [9.654, 9.67, 10.906], [3.237, 3.902, 13.042], [5.538, 8.735, 15.247], [1.238, 4.073, 5.806], [2.177, 0.593, 8.418], [4.113, 4.438, 7.597], [5.759, 3.524, 12.442], [6.049, 7.687, 5.609], [2.842, 7.675, 10.657], [2.629, 0.649, 5.228], [8.462, 9.427, 9.822], [4.37, 4.186, 11.932], [6.734, 9.429, 7.61], [9.28, 9.691, 7.425], [1.032, 0.646, 7.296], [0.406, 2.794, 11.986], [2.634, 6.654, 13.071], [0.242, 8.397, 10.891], [10.432, 10.447, 5.127], [4.257, 4.004, 6.04], [7.801, 8.534, 17.262], [7.816, 3.1, 10.142], [2.157, 0.035, 13.838], [10.409, 0.56, 10.725], [0.467, 5.274, 8.438], [8.038, 0.139, 13.482], [4.19, 5.909, 15.188], [1.541, 0.426, 15.247], [6.55, 6.152, 5.923], [5.472, 9.844, 23.061], [7.938, 8.424, 21.719], [2.923, 9.967, 23.174], [0.787, 4.718, 16.134], [5.542, 1.876, 18.17], [0.041, 0.97, 21.127], [9.396, 5.104, 19.292], [10.446, 9.995, 23.218], [9.774, 1.421, 22.865], [0.137, 4.985, 21.063], [0.212, 8.251, 21.152], [5.751, 0.775, 15.636], [9.541, 4.758, 22.732], [8.55, 4.604, 17.484], [5.767, 4.537, 18.372], [10.167, 7.01, 18.119], [3.594, 3.147, 19.748], [0.733, 4.828, 18.558], [3.034, 6.625, 23.102], [7.962, 4.573, 21.548], [7.21, 3.102, 17.925], [0.538, 3.084, 23.011], [8.407, 6.45, 23.192], [6.694, 10.029, 21.492], [5.23, 8.413, 20.868], [3.802, 10.385, 14.169], [5.3, 5.253, 21.023], [1.589, 3.284, 17.517], [5.502, 1.368, 21.256], [3.676, 8.398, 19.139], [4.177, 8.307, 22.613], [1.867, 3.08, 21.486], [3.924, 1.187, 19.385], [2.69, 8.334, 21.199], [1.579, 10.03, 21.568], [9.093, 3.891, 14.185], [4.229, 1.121, 22.865], [9.817, 1.468, 19.064], [7.133, 6.179, 15.752], [9.599, 8.1, 22.77], [0.347, 6.51, 23.074], [4.828, 6.947, 18.185], [2.768, 4.872, 21.258], [3.144, 4.899, 17.523], [5.755, 1.811, 23.873], [4.015, 5.052, 19.362], [9.489, 7.121, 14.771], [8.625, 3.03, 23.574], [6.903, 6.399, 21.675], [8.835, 8.436, 18.877], [8.013, 0.94, 22.144], [8.306, 9.906, 14.881], [4.297, 5.008, 22.767], [2.406, 4.876, 14.576], [1.027, 2.601, 19.612], [2.417, 10.14, 19.536], [8.612, 3.145, 19.514], [3.454, 3.085, 22.936], [10.187, 9.979, 18.616], [8.147, 6.652, 19.864], [2.925, 1.523, 17.656], [5.526, 6.837, 23.049], [2.707, 1.216, 21.344], [1.661, 6.534, 21.504], [5.49, 5.708, 16.681], [2.443, 8.385, 17.441], [5.986, 4.363, 23.553], [2.701, 3.188, 15.635], [1.515, 6.449, 17.44], [7.522, 9.946, 19.595], [7.63, 7.961, 14.852], [6.815, 2.878, 22.634], [0.539, 7.296, 13.378], [8.836, 9.771, 12.307], [7.079, 3.248, 13.907], [4.591, 5.797, 11.758], [8.259, 1.684, 13.321], [4.818, 9.959, 18.595], [4.464, 2.29, 16.283], [1.434, 10.383, 17.291], [7.26, 7.834, 13.008], [1.994, 0.858, 12.439], [1.718, 6.852, 15.375], [3.477, 7.935, 14.635], [0.251, 1.811, 17.342], [9.291, 5.315, 15.723], [6.366, 9.001, 11.375], [6.228, 3.582, 15.932], [8.152, 1.379, 17.688], [2.503, 6.599, 19.455], [6.363, 10.41, 13.241], [6.669, 10.339, 17.543]]}, "structure_after_r2SCAN": {"cell_angstrom": [10.5, 10.5, 29.0], "elements": "Si Si O O Si O Si O Si Si O O O O O O Si O O Si O O Si O O O O O Si O O O O Si O O Si Si O O Si O Si Si O O Si Si O O O O O O Si O O O O O O O Si O O Si O Si Si O O Si O O O O O O Hf O Hf O O O Hf O O O O O O O Hf O O Hf O O O Hf O Hf Hf Hf Hf O Hf O Hf Hf O Hf O O O O O Hf O O Hf Hf O O Hf Hf O O O O O O O O O Hf Hf O O O Hf O Hf Hf Yb O In O O O Yb Yb O O O Yb O In Yb O O O O Yb", "tags": "01010000111000011101111001001111111001100001110001010110001110011110111022211112211121111122122211112122122121122121211221212111121112221121111211111111111111111111", "positions_angstrom": [[4.026, 0.804, 6.096], [8.713, 4.446, 10.209], [7.85, 9.579, 5.25], [5.665, 5.176, 9.562], [6.425, 9.243, 6.008], [7.815, 1.216, 8.464], [9.622, 6.257, 5.925], [5.628, 2.714, 8.743], [5.524, 10.406, 14.271], [1.175, 1.658, 11.08], [0.694, 5.276, 13.128], [0.784, 2.546, 5.405], [5.471, 4.987, 5.456], [0.204, 5.222, 5.225], [9.85, 6.064, 7.544], [1.885, 9.2, 13.407], [6.821, 1.919, 9.549], [1.859, 9.507, 9.003], [6.724, 6.075, 7.517], [6.672, 6.327, 9.114], [10.222, 4.372, 9.554], [3.823, 3.756, 10.361], [10.181, 4.071, 12.728], [9.876, 7.841, 5.578], [8.093, 5.905, 5.416], [4.622, 8.427, 12.392], [2.8, 4.302, 5.344], [1.184, 4.244, 7.418], [3.802, 7.186, 11.776], [6.35, 0.698, 10.466], [1.243, 6.618, 9.052], [2.045, 1.663, 9.652], [8.107, 5.842, 9.717], [4.742, 4.008, 9.033], [6.244, 7.727, 9.712], [3.598, 0.368, 7.629], [8.024, 10.09, 8.373], [1.608, 8.081, 9.726], [8.953, 4.618, 11.816], [4.524, 2.376, 5.94], [1.084, 0.961, 5.708], [5.212, 10.276, 5.624], [9.383, 9.387, 5.82], [9.767, 9.761, 10.858], [3.226, 4.038, 12.893], [5.683, 8.978, 15.056], [1.238, 4.073, 5.806], [2.177, 0.593, 8.418], [4.113, 4.438, 7.597], [5.747, 3.531, 12.339], [6.049, 7.687, 5.609], [2.961, 7.703, 10.501], [2.629, 0.649, 5.228], [8.499, 9.489, 9.859], [4.398, 4.268, 11.831], [6.734, 9.429, 7.61], [9.28, 9.691, 7.425], [1.032, 0.646, 7.296], [0.476, 2.928, 11.854], [2.7, 6.812, 12.92], [0.335, 8.456, 10.846], [10.432, 10.447, 5.127], [4.257, 4.004, 6.04], [7.99, 8.724, 16.996], [7.815, 3.128, 10.083], [2.316, 0.235, 13.626], [10.489, 0.654, 10.572], [0.467, 5.274, 8.438], [8.196, 0.334, 13.327], [4.291, 6.12, 14.947], [1.725, 0.685, 15.019], [6.55, 6.152, 5.923], [5.725, 10.122, 22.682], [8.191, 8.702, 21.339], [3.176, 10.245, 22.795], [0.939, 4.936, 15.886], [5.768, 2.118, 17.847], [0.271, 1.208, 20.762], [9.566, 5.326, 19.005], [10.698, 10.273, 22.838], [10.027, 1.698, 22.485], [0.382, 5.272, 20.714], [0.462, 8.517, 20.782], [5.897, 1.052, 15.331], [9.794, 5.036, 22.352], [8.678, 4.916, 17.232], [5.923, 4.744, 18.042], [10.383, 7.306, 17.842], [3.799, 3.398, 19.407], [0.877, 5.079, 18.256], [3.287, 6.903, 22.723], [8.215, 4.85, 21.168], [7.401, 3.349, 17.595], [0.791, 3.362, 22.632], [8.66, 6.728, 22.813], [6.947, 10.307, 21.112], [5.487, 8.689, 20.499], [3.96, 10.588, 13.909], [5.551, 5.519, 20.658], [1.768, 3.525, 17.251], [5.755, 1.646, 20.876], [3.939, 8.656, 18.754], [4.43, 8.585, 22.233], [2.12, 3.358, 21.106], [4.188, 1.444, 19.03], [2.943, 8.612, 20.819], [1.832, 10.308, 21.189], [9.287, 3.954, 14.151], [4.482, 1.398, 22.486], [9.984, 1.699, 18.723], [7.269, 6.403, 15.432], [9.852, 8.377, 22.39], [0.6, 6.788, 22.694], [5.032, 7.149, 17.868], [3.02, 5.15, 20.878], [3.288, 5.144, 17.247], [6.008, 2.089, 23.494], [4.228, 5.31, 19.025], [9.631, 7.408, 14.567], [8.878, 3.308, 23.194], [7.156, 6.677, 21.295], [9.046, 8.687, 18.588], [8.266, 1.218, 21.764], [8.325, 10.191, 14.797], [4.55, 5.286, 22.387], [2.476, 5.112, 14.366], [1.21, 2.869, 19.31], [2.664, 10.386, 19.172], [8.791, 3.368, 19.19], [3.706, 3.362, 22.556], [10.396, 10.225, 18.305], [8.352, 6.912, 19.541], [3.139, 1.776, 17.358], [5.779, 7.114, 22.67], [2.96, 1.494, 20.964], [1.914, 6.812, 21.125], [5.653, 5.898, 16.355], [2.745, 8.634, 17.03], [6.238, 4.641, 23.174], [2.831, 3.425, 15.409], [1.68, 6.69, 17.178], [7.772, 10.269, 19.234], [7.774, 8.196, 14.659], [7.067, 3.155, 22.254], [0.645, 7.541, 13.145], [9.179, 9.901, 12.359], [7.275, 3.454, 13.619], [4.694, 5.873, 11.7], [8.423, 1.859, 13.038], [5.065, 10.205, 18.222], [4.626, 2.57, 15.97], [1.663, 10.627, 17.038], [7.406, 8.054, 12.813], [2.11, 1.022, 12.235], [1.797, 7.076, 15.159], [3.581, 8.159, 14.512], [0.463, 2.041, 17.059], [9.468, 5.574, 15.473], [6.373, 9.108, 11.243], [6.41, 3.84, 15.648], [8.371, 1.663, 17.304], [2.707, 6.89, 19.107], [6.54, 10.576, 13.018], [6.928, 10.595, 17.14]]}, "run_times": ["melt and quench of 2 cells with the learned potential PET-MAD, 64 runs (164 atoms): 4,088 to 6,541 s each on 4 vCPUs (AMD EPYC).", "r²SCAN relaxation in VASP, 127 runs (164 atoms): 902 to 9,894 s each on 16 vCPUs (AMD EPYC, Intel Xeon).", "HSE06 single point in VASP, 4 runs (164 atoms): 1,234 to 2,274 s each on 16 vCPUs (AMD EPYC).", "r²SCAN relaxation in VASP, with no result as it passed its time limit: 24,004 s on 16 vCPUs (AMD EPYC)."]}